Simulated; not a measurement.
{"material": "amorphous Al₀.₉Mg₀.₁O₁.₄₅ on Ge", "family": "amorphous insulators on silicon, germanium and other cubic channels", "design": {"channel": "Ge", "host": "Al", "guest": "Mg", "share": 0.1, "nitrogen": 0}, "what": "one periodic stack of amorphous Al₀.₉Mg₀.₁O₁.₄₅ and Ge(001), with two interfaces", "formula": "Al56Mg6Ge88O106", "method": "A stack is periodic, with two abrupt interfaces on Ge(001), and has no native oxide, interlayer, hydrogen or fixed charge. The insulator has just enough extra anions to take the electrons of the faces' cut bonds. The insulator was melted and quenched between the faces by the learned potential PET-MAD, with every mass set to 25 u, under restraints that keep the channel whole, its back bonds free of anions, the anions apart and the film unpolarised. Then r²SCAN relaxed it for up to about eight steps at one k-point, with the channel's inner planes held, and lined up the two sides by the potentials at their atoms. The insulator's edges are medians over 6 cells of the glass alone, which PET-MAD quenched and r²SCAN relaxed. They are from PBE0 with 1/ε∞ of exact exchange, in one snapshot of PET-MAD's zero-point and 300 K vibrations. The channel's edges are HSE06's at r²SCAN's lattice, with the valence edge raised as spin–orbit coupling raises r²SCAN's. The code is our DFT code, but for the channel's lattice and spin–orbit shift and the glass's ε∞, which are VASP's.", "check_against_measurements": {"summary": "This method failed its check, against internal photoemission from one group on 12 channels and photoemission from seven groups on silicon. Between channels, a change in the insulator's conduction edge over the channel's valence edge was 0.68 eV off (root mean square), where 0.5 was allowed and predicting no change gives 0.70. A change of insulator was 0.69 eV off for electrons, against 0.64, and 0.87 for holes, against 0.92. Without silica, both were about twice as far off as predicting no change. Against internal photoemission, the conduction edges of insulators other than silica lay 0.5 eV too low on silicon, on average, and 0.5 eV too high on germanium. Barriers for holes were 0.7 eV too high on average, and Al₂O₃'s and HfO₂'s on silicon 0.9 to 2.3 eV too high. Nine of the alloy channels weren't compared, SiGe among them. The channel's gap, which the barrier for electrons subtracts, is unchecked, as are the density, the permittivity and the bonds.", "properties": {}}, "caveats": ["The potential feels no long-range field, and it sets where the ions near the interface end up, and so the interface's dipole. Melting eight pairs again in r²SCAN moved their mean barriers by up to 0.7 eV, and the standard errors leave that out.", "A stack has a gap if r²SCAN gives it over 0.3 eV at its one k-point. The others are averaged in, and the mean is unsound if they are the majority.", "By our own rule, a cell is partly crystallised if its cations' strongest Bragg peak is over half a perfect crystal's. Glassy ones have 0.15 to 0.4 of it, and some lie between.", "The hybrid's gaps of these glasses can miss those of real films by about 2 eV either way. Silica's is 9.9 eV against a measured 8.9 (Afanas'ev and Stesmans, 2000)."], "against_photoemission": "This very pair wasn't compared. In the check's Al₂O₃ on Ge, the insulator's conduction edge over the channel's valence edge is 0.58 eV above one group's measured value, and the barrier for holes is 0.48 eV above what follows from that group's gap of the insulator. This design may miss by another amount.", "this_stack": {"electron_barrier_ev": 3.314, "hole_barrier_ev": 3.153, "r2scan_gap_at_one_k_point_ev": 0.241}, "mean_of_all_stacks": {"electron_barrier_ev": 2.926, "hole_barrier_ev": 3.541, "percent_with_a_gap": 90.0}, "partly_crystallised": false, "strongest_bragg_peak_of_the_cations": 0.185, "mean_atom_of_the_channel_faces": {"bonds_to_insulator_anions": 2.0, "bonds_to_insulator_cations": 0.125, "bonds_along_the_face": 0.125, "share_with_under_four_bonds": 0.0}, "largest_force_left_ev_angstrom": 0.127, "quench_ps": 13.8, "structure_from_learned_potential": {"lattice_angstrom": [[11.361, 0.0, 0.0], [0.0, 11.361, 0.0], [0.0, 0.0, 32.374]], "sites_fractional": [["Ge", 0.9906, 0.9884, 0.4341], ["Ge", 0.2788, 0.2456, 0.4509], ["Ge", 0.0394, 0.5235, 0.442], ["Ge", 0.1964, 0.6921, 0.437], ["Ge", 0.5448, 0.036, 0.4424], ["Ge", 0.7438, 0.2634, 0.4315], ["Ge", 0.4648, 0.4901, 0.4277], ["Ge", 0.7736, 0.7775, 0.4357], ["Ge", 0.1412, 0.3671, 0.3989], ["Ge", 0.3824, 0.121, 0.3985], ["Ge", 0.1307, 0.8671, 0.3956], ["Ge", 0.3539, 0.6306, 0.3887], ["Ge", 0.6122, 0.3767, 0.389], ["Ge", 0.879, 0.1347, 0.3931], ["Ge", 0.6287, 0.8832, 0.3944], ["Ge", 0.8797, 0.6177, 0.3985], ["Ge", 0.0075, 0.2567, 0.3521], ["Ge", 0.2535, 0.9991, 0.3534], ["Ge", 0.998, 0.7479, 0.3518], ["Ge", 0.2429, 0.4941, 0.3484], ["Ge", 0.4939, 0.2442, 0.3496], ["Ge", 0.7536, 0.0052, 0.3505], ["Ge", 0.4993, 0.7539, 0.3524], ["Ge", 0.75, 0.502, 0.3519], ["Ge", 0.125, 0.125, 0.3071], ["Ge", 0.375, 0.375, 0.3071], ["Ge", 0.125, 0.625, 0.3071], ["Ge", 0.375, 0.875, 0.3071], ["Ge", 0.625, 0.125, 0.3071], ["Ge", 0.875, 0.375, 0.3071], ["Ge", 0.625, 0.625, 0.3071], ["Ge", 0.875, 0.875, 0.3071], ["Ge", 0.0, 0.0, 0.2632], ["Ge", 0.25, 0.25, 0.2632], ["Ge", 0.0, 0.5, 0.2632], ["Ge", 0.25, 0.75, 0.2632], ["Ge", 0.5, 0.0, 0.2632], ["Ge", 0.75, 0.25, 0.2632], ["Ge", 0.5, 0.5, 0.2632], ["Ge", 0.75, 0.75, 0.2632], ["Ge", 0.125, 0.375, 0.2193], ["Ge", 0.375, 0.125, 0.2193], ["Ge", 0.125, 0.875, 0.2193], ["Ge", 0.375, 0.625, 0.2193], ["Ge", 0.625, 0.375, 0.2193], ["Ge", 0.875, 0.125, 0.2193], ["Ge", 0.625, 0.875, 0.2193], ["Ge", 0.875, 0.625, 0.2193], ["Ge", 0.0, 0.25, 0.1755], ["Ge", 0.25, 0.0, 0.1755], ["Ge", 0.0, 0.75, 0.1755], ["Ge", 0.25, 0.5, 0.1755], ["Ge", 0.5, 0.25, 0.1755], ["Ge", 0.75, 0.0, 0.1755], ["Ge", 0.5, 0.75, 0.1755], ["Ge", 0.75, 0.5, 0.1755], ["Ge", 0.125, 0.125, 0.1316], ["Ge", 0.375, 0.375, 0.1316], ["Ge", 0.125, 0.625, 0.1316], ["Ge", 0.375, 0.875, 0.1316], ["Ge", 0.625, 0.125, 0.1316], ["Ge", 0.875, 0.375, 0.1316], ["Ge", 0.625, 0.625, 0.1316], ["Ge", 0.875, 0.875, 0.1316], ["Ge", 0.0044, 0.9974, 0.0802], ["Ge", 0.254, 0.2472, 0.0847], ["Ge", 0.0111, 0.4892, 0.085], ["Ge", 0.2438, 0.7547, 0.0837], ["Ge", 0.5054, 0.9994, 0.0874], ["Ge", 0.7629, 0.2422, 0.0895], ["Ge", 0.4981, 0.5001, 0.0888], ["Ge", 0.7558, 0.7527, 0.0869], ["Ge", 0.1365, 0.3631, 0.0343], ["Ge", 0.3936, 0.1308, 0.0428], ["Ge", 0.1396, 0.881, 0.028], ["Ge", 0.3653, 0.614, 0.0444], ["Ge", 0.6414, 0.3781, 0.0529], ["Ge", 0.8642, 0.1206, 0.0371], ["Ge", 0.6413, 0.8913, 0.0428], ["Ge", 0.8886, 0.6266, 0.0451], ["Ge", 0.9733, 0.2652, 0.9903], ["Ge", 0.2897, 0.0333, 0.9852], ["Ge", 0.032, 0.6992, 0.9917], ["Ge", 0.2599, 0.4999, 0.988], ["Ge", 0.5399, 0.256, 0.0061], ["Ge", 0.7273, 0.0214, 0.9819], ["Ge", 0.5113, 0.7422, 0.0141], ["Ge", 0.7371, 0.5173, 0.0072], ["O", 0.4605, 0.1742, 0.6703], ["O", 0.4054, 0.9433, 0.8131], ["Al", 0.7481, 0.0428, 0.8364], ["Al", 0.3701, 0.3693, 0.5145], ["O", 0.9022, 0.8645, 0.4466], ["O", 0.8718, 0.9374, 0.6259], ["O", 0.092, 0.0318, 0.9007], ["O", 0.5076, 0.0853, 0.573], ["O", 0.8945, 0.3993, 0.9812], ["O", 0.0941, 0.4757, 0.8251], ["Al", 0.9088, 0.0287, 0.7591], ["O", 0.877, 0.8257, 0.5446], ["Al", 0.3939, 0.8361, 0.7246], ["Mg", 0.3626, 0.6967, 0.6324], ["Al", 0.0768, 0.4044, 0.5342], ["O", 0.8882, 0.6539, 0.8602], ["Al", 0.5541, 0.2461, 0.7059], ["Al", 0.8283, 0.2299, 0.5522], ["O", 0.1416, 0.2146, 0.4732], ["O", 0.6529, 0.1458, 0.4488], ["O", 0.3723, 0.2204, 0.4966], ["O", 0.0079, 0.9129, 0.7686], ["O", 0.4803, 0.3062, 0.604], ["Mg", 0.5453, 0.12, 0.9212], ["O", 0.2015, 0.2116, 0.7068], ["O", 0.2361, 0.4052, 0.5375], ["O", 0.4984, 0.4409, 0.5332], ["O", 0.3145, 0.4766, 0.9383], ["Al", 0.5771, 0.3127, 0.8472], ["O", 0.1396, 0.5965, 0.9776], ["Mg", 0.7898, 0.4656, 0.5121], ["Al", 0.5438, 0.5857, 0.5144], ["O", 0.6221, 0.6342, 0.9972], ["O", 0.2453, 0.6797, 0.5833], ["O", 0.8722, 0.5465, 0.7202], ["O", 0.0702, 0.1021, 0.6338], ["Al", 0.1993, 0.4539, 0.781], ["Al", 0.5919, 0.3935, 0.5767], ["O", 0.4033, 0.0118, 0.9448], ["O", 0.6373, 0.6654, 0.8368], ["O", 0.8446, 0.1117, 0.7978], ["O", 0.6631, 0.126, 0.7165], ["O", 0.4033, 0.6771, 0.8217], ["Al", 0.314, 0.8205, 0.8136], ["Al", 0.3454, 0.1498, 0.7094], ["O", 0.5669, 0.8581, 0.7237], ["O", 0.5161, 0.423, 0.8133], ["Al", 0.9908, 0.5501, 0.6204], ["O", 0.848, 0.4647, 0.8065], ["O", 0.7693, 0.299, 0.6731], ["O", 0.5225, 0.5716, 0.9069], ["O", 0.4331, 0.2408, 0.7432], ["O", 0.7554, 0.1037, 0.5365], ["O", 0.5105, 0.7587, 0.6122], ["O", 0.6257, 0.5048, 0.6112], ["O", 0.7759, 0.3136, 0.7561], ["Al", 0.6561, 0.9781, 0.7404], ["O", 0.6542, 0.6477, 0.6751], ["O", 0.1799, 0.271, 0.8854], ["Al", 0.1425, 0.8796, 0.8905], ["Al", 0.4018, 0.8589, 0.9284], ["O", 0.1321, 0.9751, 0.6989], ["Al", 0.4911, 0.8193, 0.5633], ["Al", 0.8855, 0.2545, 0.8832], ["Mg", 0.2442, 0.4915, 0.597], ["O", 0.2668, 0.7183, 0.4827], ["O", 0.8681, 0.9874, 0.9599], ["Al", 0.4709, 0.5735, 0.7812], ["O", 0.9808, 0.8517, 0.9017], ["O", 0.4824, 0.2046, 0.8216], ["O", 0.1732, 0.8979, 0.6184], ["O", 0.8253, 0.7033, 0.7812], ["Al", 0.1292, 0.8627, 0.7375], ["O", 0.8724, 0.2052, 0.6046], ["Al", 0.8811, 0.7367, 0.9073], ["Al", 0.9454, 0.5095, 0.8452], ["O", 0.5505, 0.5704, 0.4611], ["Al", 0.6254, 0.6576, 0.6218], ["Al", 0.1532, 0.3732, 0.6853], ["O", 0.0831, 0.5357, 0.664], ["O", 0.3089, 0.0675, 0.627], ["O", 0.9321, 0.1262, 0.7174], ["Al", 0.7327, 0.7582, 0.5364], ["Al", 0.622, 0.032, 0.5393], ["Mg", 0.7069, 0.47, 0.6676], ["Al", 0.7966, 0.2154, 0.7165], ["O", 0.9798, 0.2202, 0.9333], ["O", 0.3484, 0.4763, 0.7701], ["O", 0.0318, 0.7311, 0.7257], ["Al", 0.8929, 0.3204, 0.6421], ["O", 0.7241, 0.7526, 0.9166], ["Al", 0.2863, 0.7568, 0.534], ["O", 0.6369, 0.0172, 0.7923], ["Al", 0.5083, 0.0489, 0.8215], ["O", 0.2373, 0.3111, 0.8015], ["O", 0.632, 0.5794, 0.7567], ["O", 0.2742, 0.3714, 0.6519], ["Al", 0.9983, 0.908, 0.5281], ["Al", 0.9387, 0.0039, 0.9125], ["O", 0.2131, 0.1083, 0.549], ["Al", 0.132, 0.1713, 0.9199], ["Al", 0.8349, 0.2949, 0.8047], ["Al", 0.4593, 0.4277, 0.9267], ["O", 0.2517, 0.8408, 0.9257], ["O", 0.7445, 0.7204, 0.5944], ["O", 0.002, 0.4909, 0.4948], ["O", 0.707, 0.7819, 0.4825], ["Al", 0.8832, 0.4931, 0.9389], ["O", 0.8052, 0.9197, 0.7389], ["O", 0.4881, 0.762, 0.9599], ["O", 0.5178, 0.0161, 0.4949], ["O", 0.7368, 0.2782, 0.849], ["O", 0.1198, 0.8186, 0.5397], ["O", 0.7607, 0.8809, 0.8505], ["O", 0.7286, 0.3494, 0.5528], ["O", 0.4442, 0.683, 0.738], ["Al", 0.0219, 0.5734, 0.7125], ["O", 0.9915, 0.7084, 0.6104], ["O", 0.9717, 0.2755, 0.8357], ["O", 0.8028, 0.3557, 0.4673], ["O", 0.9412, 0.6408, 0.9443], ["O", 0.011, 0.033, 0.5617], ["O", 0.3586, 0.9958, 0.7099], ["O", 0.9107, 0.4239, 0.8916], ["O", 0.1887, 0.8319, 0.8432], ["O", 0.6933, 0.6017, 0.5281], ["Al", 0.1755, 0.0454, 0.5971], ["O", 0.2023, 0.1492, 0.9667], ["Al", 0.1252, 0.7735, 0.5923], ["Al", 0.5067, 0.6749, 0.8629], ["O", 0.1212, 0.4626, 0.7344], ["Al", 0.7703, 0.7301, 0.8316], ["O", 0.6287, 0.8775, 0.5493], ["O", 0.642, 0.9694, 0.9392], ["Al", 0.6473, 0.8881, 0.8929], ["O", 0.8659, 0.4681, 0.6297], ["Mg", 0.3739, 0.0607, 0.5308], ["Al", 0.2623, 0.9456, 0.6648], ["O", 0.6039, 0.0412, 0.8674], ["O", 0.9873, 0.2664, 0.5339], ["O", 0.0284, 0.0137, 0.4873], ["O", 0.3211, 0.8043, 0.676], ["O", 0.0224, 0.2956, 0.6712], ["O", 0.3554, 0.4081, 0.4588], ["O", 0.3591, 0.8902, 0.5486], ["Al", 0.7849, 0.5448, 0.7646], ["Al", 0.4017, 0.3222, 0.7905], ["O", 0.8486, 0.0952, 0.8804], ["O", 0.7326, 0.5241, 0.949], ["O", 0.0674, 0.4799, 0.5812], ["O", 0.4859, 0.3719, 0.9764], ["Al", 0.1251, 0.3192, 0.8403], ["Al", 0.9369, 0.0635, 0.6092], ["Al", 0.0841, 0.1418, 0.5194], ["Al", 0.9058, 0.7994, 0.7506], ["Al", 0.4427, 0.153, 0.6167], ["Al", 0.4295, 0.4053, 0.6476], ["O", 0.502, 0.8205, 0.8863], ["O", 0.5204, 0.3096, 0.8975], ["O", 0.2643, 0.8229, 0.7598], ["O", 0.5462, 0.3897, 0.6852], ["Al", 0.0733, 0.1363, 0.6877], ["O", 0.635, 0.166, 0.973], ["Al", 0.6234, 0.6483, 0.9411], ["O", 0.4491, 0.6927, 0.5335], ["Al", 0.868, 0.8056, 0.6012], ["Al", 0.5902, 0.6947, 0.7206], ["O", 0.3944, 0.537, 0.6242]]}, "structure_after_r2scan": {"lattice_angstrom": [[11.361, 0.0, 0.0], [0.0, 11.361, 0.0], [0.0, 0.0, 32.374]], "sites_fractional": [["Ge", 0.9848, 0.9812, 0.437], ["Ge", 0.2769, 0.238, 0.4551], ["Ge", 0.0505, 0.5314, 0.4419], ["Ge", 0.1977, 0.7013, 0.4355], ["Ge", 0.531, 0.0301, 0.4453], ["Ge", 0.7401, 0.2525, 0.4396], ["Ge", 0.4644, 0.4742, 0.4342], ["Ge", 0.781, 0.7655, 0.4417], ["Ge", 0.1282, 0.3751, 0.3952], ["Ge", 0.3748, 0.1228, 0.3976], ["Ge", 0.122, 0.8669, 0.3947], ["Ge", 0.364, 0.6256, 0.3947], ["Ge", 0.6172, 0.3717, 0.3937], ["Ge", 0.8765, 0.1322, 0.3978], ["Ge", 0.6288, 0.8755, 0.3989], ["Ge", 0.8836, 0.6167, 0.397], ["Ge", 0.003, 0.2499, 0.3524], ["Ge", 0.2481, 0.9967, 0.3528], ["Ge", 0.9959, 0.7469, 0.3504], ["Ge", 0.249, 0.4967, 0.3499], ["Ge", 0.4969, 0.2457, 0.3509], ["Ge", 0.7506, 0.0029, 0.3532], ["Ge", 0.5003, 0.7508, 0.3536], ["Ge", 0.7487, 0.5006, 0.3526], ["Ge", 0.125, 0.125, 0.3071], ["Ge", 0.375, 0.375, 0.3071], ["Ge", 0.125, 0.625, 0.3071], ["Ge", 0.375, 0.875, 0.3071], ["Ge", 0.625, 0.125, 0.3071], ["Ge", 0.875, 0.375, 0.3071], ["Ge", 0.625, 0.625, 0.3071], ["Ge", 0.875, 0.875, 0.3071], ["Ge", 0.0, 0.0, 0.2632], ["Ge", 0.25, 0.25, 0.2632], ["Ge", 0.0, 0.5, 0.2632], ["Ge", 0.25, 0.75, 0.2632], ["Ge", 0.5, 0.0, 0.2632], ["Ge", 0.75, 0.25, 0.2632], ["Ge", 0.5, 0.5, 0.2632], ["Ge", 0.75, 0.75, 0.2632], ["Ge", 0.125, 0.375, 0.2193], ["Ge", 0.375, 0.125, 0.2193], ["Ge", 0.125, 0.875, 0.2193], ["Ge", 0.375, 0.625, 0.2193], ["Ge", 0.625, 0.375, 0.2193], ["Ge", 0.875, 0.125, 0.2193], ["Ge", 0.625, 0.875, 0.2193], ["Ge", 0.875, 0.625, 0.2193], ["Ge", 0.0, 0.25, 0.1755], ["Ge", 0.25, 0.0, 0.1755], ["Ge", 0.0, 0.75, 0.1755], ["Ge", 0.25, 0.5, 0.1755], ["Ge", 0.5, 0.25, 0.1755], ["Ge", 0.75, 0.0, 0.1755], ["Ge", 0.5, 0.75, 0.1755], ["Ge", 0.75, 0.5, 0.1755], ["Ge", 0.125, 0.125, 0.1316], ["Ge", 0.375, 0.375, 0.1316], ["Ge", 0.125, 0.625, 0.1316], ["Ge", 0.375, 0.875, 0.1316], ["Ge", 0.625, 0.125, 0.1316], ["Ge", 0.875, 0.375, 0.1316], ["Ge", 0.625, 0.625, 0.1316], ["Ge", 0.875, 0.875, 0.1316], ["Ge", 0.0009, 0.9985, 0.081], ["Ge", 0.2488, 0.2492, 0.0857], ["Ge", 0.0069, 0.4907, 0.0856], ["Ge", 0.2411, 0.7534, 0.0847], ["Ge", 0.5007, 0.0024, 0.0881], ["Ge", 0.7626, 0.2421, 0.0906], ["Ge", 0.4964, 0.5006, 0.0903], ["Ge", 0.7515, 0.7556, 0.0874], ["Ge", 0.1244, 0.3596, 0.0357], ["Ge", 0.3841, 0.1315, 0.0437], ["Ge", 0.1322, 0.8791, 0.029], ["Ge", 0.3581, 0.6079, 0.0465], ["Ge", 0.6356, 0.3746, 0.0552], ["Ge", 0.8553, 0.116, 0.0383], ["Ge", 0.6303, 0.8892, 0.0434], ["Ge", 0.8771, 0.6233, 0.0464], ["Ge", 0.9588, 0.2624, 0.9934], ["Ge", 0.2736, 0.031, 0.9884], ["Ge", 0.0187, 0.6954, 0.9939], ["Ge", 0.2461, 0.4954, 0.9924], ["Ge", 0.5319, 0.2564, 0.0082], ["Ge", 0.7125, 0.0157, 0.985], ["Ge", 0.4994, 0.7388, 0.0175], ["Ge", 0.7241, 0.5162, 0.0098], ["O", 0.4304, 0.1624, 0.6745], ["O", 0.3777, 0.9353, 0.8184], ["Al", 0.7224, 0.0355, 0.8388], ["Al", 0.3424, 0.3602, 0.5208], ["O", 0.8922, 0.8674, 0.4583], ["O", 0.839, 0.9503, 0.6268], ["O", 0.0707, 0.0263, 0.9041], ["O", 0.4858, 0.0763, 0.5776], ["O", 0.884, 0.3992, 0.9853], ["O", 0.0659, 0.468, 0.8276], ["Al", 0.8796, 0.0225, 0.7611], ["O", 0.8497, 0.8306, 0.5489], ["Al", 0.3616, 0.8318, 0.7263], ["Mg", 0.3365, 0.6941, 0.633], ["Al", 0.0537, 0.4054, 0.5359], ["O", 0.8661, 0.6466, 0.8639], ["Al", 0.5208, 0.2377, 0.7096], ["Al", 0.7952, 0.2408, 0.5456], ["O", 0.1348, 0.2128, 0.4726], ["O", 0.6416, 0.1354, 0.4494], ["O", 0.3592, 0.2138, 0.5025], ["O", 0.9782, 0.9063, 0.7713], ["O", 0.448, 0.2983, 0.6099], ["Mg", 0.5297, 0.1136, 0.9241], ["O", 0.1657, 0.204, 0.7096], ["O", 0.2101, 0.3971, 0.5426], ["O", 0.458, 0.4383, 0.543], ["O", 0.2979, 0.4627, 0.9435], ["Al", 0.5493, 0.3041, 0.8496], ["O", 0.1329, 0.6, 0.9821], ["Mg", 0.7001, 0.4666, 0.5106], ["Al", 0.4981, 0.5794, 0.5238], ["O", 0.6112, 0.6328, 0.0003], ["O", 0.2166, 0.6795, 0.5851], ["O", 0.8391, 0.5407, 0.7233], ["O", 0.0376, 0.1021, 0.6345], ["Al", 0.1684, 0.445, 0.7825], ["Al", 0.5574, 0.3878, 0.5842], ["O", 0.388, 0.0043, 0.9497], ["O", 0.6192, 0.6596, 0.8433], ["O", 0.8184, 0.1037, 0.8011], ["O", 0.6333, 0.1213, 0.72], ["O", 0.3811, 0.671, 0.8247], ["Al", 0.2872, 0.8126, 0.816], ["Al", 0.3104, 0.1432, 0.7121], ["O", 0.5338, 0.8544, 0.7273], ["O", 0.4855, 0.4144, 0.8169], ["Al", 0.9593, 0.551, 0.6221], ["O", 0.8165, 0.4587, 0.8095], ["O", 0.7394, 0.2922, 0.6734], ["O", 0.5023, 0.5658, 0.9108], ["O", 0.3999, 0.231, 0.7469], ["O", 0.7304, 0.1019, 0.5377], ["O", 0.4855, 0.747, 0.6101], ["O", 0.5936, 0.4971, 0.6187], ["O", 0.7488, 0.3053, 0.7578], ["Al", 0.6261, 0.9731, 0.7428], ["O", 0.6239, 0.647, 0.6783], ["O", 0.1525, 0.2676, 0.888], ["Al", 0.1213, 0.874, 0.8945], ["Al", 0.3815, 0.8519, 0.9321], ["O", 0.0985, 0.9676, 0.7003], ["Al", 0.4635, 0.8125, 0.5623], ["Al", 0.8579, 0.2485, 0.8845], ["Mg", 0.2123, 0.4879, 0.6009], ["O", 0.2336, 0.7584, 0.4822], ["O", 0.8537, 0.9832, 0.9638], ["Al", 0.4387, 0.5683, 0.7825], ["O", 0.9607, 0.8455, 0.9059], ["O", 0.4533, 0.1958, 0.8256], ["O", 0.142, 0.8967, 0.6203], ["O", 0.8001, 0.6975, 0.7848], ["Al", 0.0985, 0.8568, 0.7392], ["O", 0.8457, 0.2161, 0.6001], ["Al", 0.8625, 0.7294, 0.9106], ["Al", 0.9178, 0.5015, 0.847], ["O", 0.5511, 0.5261, 0.4751], ["Al", 0.6029, 0.6519, 0.6238], ["Al", 0.1177, 0.3663, 0.6876], ["O", 0.0512, 0.5298, 0.6659], ["O", 0.278, 0.0632, 0.6301], ["O", 0.901, 0.12, 0.7196], ["Al", 0.7115, 0.7476, 0.5421], ["Al", 0.5993, 0.0272, 0.5424], ["Mg", 0.6775, 0.465, 0.6723], ["Al", 0.7676, 0.2104, 0.7169], ["O", 0.9597, 0.2156, 0.9378], ["O", 0.3178, 0.4696, 0.7734], ["O", 0.0012, 0.7239, 0.7282], ["Al", 0.861, 0.3198, 0.6413], ["O", 0.7071, 0.7479, 0.9216], ["Al", 0.25, 0.7644, 0.5357], ["O", 0.6095, 0.0093, 0.7955], ["Al", 0.4814, 0.0408, 0.8248], ["O", 0.2077, 0.3029, 0.8039], ["O", 0.6003, 0.5783, 0.7609], ["O", 0.2428, 0.3652, 0.6567], ["Al", 0.971, 0.9081, 0.5284], ["Al", 0.9174, 0.9981, 0.915], ["O", 0.1921, 0.1105, 0.5521], ["Al", 0.1099, 0.1663, 0.9228], ["Al", 0.8064, 0.2869, 0.8061], ["Al", 0.4439, 0.4217, 0.9298], ["O", 0.2299, 0.8394, 0.931], ["O", 0.7236, 0.7237, 0.6004], ["O", 0.0154, 0.4932, 0.492], ["O", 0.7332, 0.7088, 0.4873], ["Al", 0.8674, 0.4865, 0.9413], ["O", 0.7747, 0.9128, 0.742], ["O", 0.4686, 0.7559, 0.964], ["O", 0.4961, 0.0151, 0.4972], ["O", 0.7098, 0.2702, 0.8514], ["O", 0.0899, 0.817, 0.5424], ["O", 0.7399, 0.8754, 0.8544], ["O", 0.6838, 0.3487, 0.5562], ["O", 0.4119, 0.6778, 0.7404], ["Al", 0.9889, 0.5662, 0.7142], ["O", 0.9633, 0.7108, 0.6147], ["O", 0.9437, 0.269, 0.8377], ["O", 0.7756, 0.3221, 0.486], ["O", 0.9275, 0.634, 0.9475], ["O", 0.9885, 0.0336, 0.5621], ["O", 0.3224, 0.9894, 0.7136], ["O", 0.8858, 0.4153, 0.8942], ["O", 0.167, 0.8202, 0.8482], ["O", 0.6367, 0.6052, 0.5433], ["Al", 0.1444, 0.0438, 0.5988], ["O", 0.1843, 0.1445, 0.9693], ["Al", 0.0958, 0.7712, 0.595], ["Al", 0.4846, 0.6683, 0.8656], ["O", 0.0871, 0.4548, 0.7369], ["Al", 0.7495, 0.7252, 0.8351], ["O", 0.6024, 0.8669, 0.5456], ["O", 0.6267, 0.965, 0.9422], ["Al", 0.6268, 0.881, 0.8963], ["O", 0.8351, 0.4696, 0.6328], ["Mg", 0.351, 0.0564, 0.5352], ["Al", 0.2301, 0.9405, 0.6666], ["O", 0.5799, 0.0328, 0.8706], ["O", 0.9716, 0.2677, 0.5327], ["O", 0.0222, 0.0154, 0.489], ["O", 0.2932, 0.8001, 0.6772], ["O", 0.9867, 0.2909, 0.673], ["O", 0.341, 0.3984, 0.4627], ["O", 0.3326, 0.8902, 0.5525], ["Al", 0.7538, 0.5421, 0.768], ["Al", 0.3716, 0.3146, 0.7935], ["O", 0.8244, 0.0901, 0.8843], ["O", 0.7176, 0.5183, 0.9524], ["O", 0.0363, 0.4833, 0.5822], ["O", 0.4855, 0.378, 0.9798], ["Al", 0.0969, 0.3118, 0.8424], ["Al", 0.905, 0.0731, 0.6067], ["Al", 0.0681, 0.1446, 0.5205], ["Al", 0.8764, 0.7933, 0.7527], ["Al", 0.4142, 0.1443, 0.6208], ["Al", 0.3962, 0.4011, 0.6525], ["O", 0.4817, 0.8121, 0.8908], ["O", 0.4995, 0.3004, 0.9014], ["O", 0.2331, 0.8171, 0.7628], ["O", 0.5123, 0.3824, 0.6906], ["Al", 0.0389, 0.1306, 0.6885], ["O", 0.6226, 0.1615, 0.9761], ["Al", 0.606, 0.6421, 0.9438], ["O", 0.4036, 0.6931, 0.531], ["Al", 0.8435, 0.8141, 0.6053], ["Al", 0.5583, 0.6921, 0.7235], ["O", 0.3603, 0.5322, 0.6287]]}, "definitions": "The barrier for holes is the channel's valence edge less the insulator's, and that for electrons is the insulator's conduction edge less the channel's. By our own rule, the glass's valence edge passes over one filled level for every 20 anions, which in oxides usually puts it 0.2 to 0.7 eV under the highest, and with nitrogen can put it further. Its conduction edge passes over up to as many empty levels that are spread over fewer than ten atoms.", "run_times": ["r²SCAN and HSE06 on the channel's crystal in our DFT code (8 atoms): 44 s on 16 vCPUs (Intel Xeon).", "melt, quench and vibrations of the glass with PET-MAD, 6 runs (125 atoms): 3,907 to 4,171 s each on 4 vCPUs (AMD EPYC).", "r²SCAN relaxation of the glass in our DFT code, 6 runs (125 atoms): 93 to 195 s each on 16 vCPUs (AMD EPYC).", "levels of the glass in our DFT code, once with HSE06 and twice with dielectric-dependent PBE0, 6 runs (125 atoms): 194 to 330 s each on 16 vCPUs (AMD EPYC).", "melt and quench of the insulator on the channel with PET-MAD, 10 runs (256 atoms): 741 to 1,658 s each on 16 vCPUs (AMD EPYC, Intel Xeon).", "r²SCAN relaxation of the stack in our DFT code, 10 runs (256 atoms): 198 to 446 s each on 16 vCPUs (AMD EPYC, Intel Xeon)."]}